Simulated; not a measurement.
{"formula": "Mn6AlSi", "space_group": "P4/mmm", "property": "Bader charges", "method": {"name": "r²SCAN, with Bader's analysis of the density", "program": "our DFT code", "known_error": "In our tests on over 100 crystals, our DFT code's and VASP's mean charges of an element differed by 0.01 e in the median, and by about 0.3 e at most, in perchlorates, where our DFT code's match a calculation with all the electrons."}, "notes": ["Sites are numbered by element in the order of the structure's list, and are given only where an element's atoms differ by 0.05 e or more.", "A Bader charge is not an oxidation state: in a salt it's usually smaller, and in an alloy it also counts how the atoms share the space.", "Our own script averages the atoms' charges, and gives any maximum of the density on a bond between two like atoms of a non-metal or metalloid to those atoms.", "Electrons between the atoms, as in an electride, count as an atom's unless the density has a maximum there.", "The remaining notes are on the crystal's structure and ground state.", "r²SCAN can give a metal moments that are too large, or that the real one lacks, and can choose the wrong order.", "r²SCAN's large moments on Mn made several metals' volumes over 5% too large in our tests."], "caution": "The crystal's structure or ground state is in some doubt; see the notes after the results.", "structure": {"cell": {"a": 3.766, "c": 7.148}, "sites": [["Mn", "1a", 0, 0, 0], ["Mn", "1d", 0.5, 0.5, 0.5], ["Mn", "4i", 0, 0.5, 0.2425], ["Al", "1b", 0, 0, 0.5], ["Si", "1c", 0.5, 0.5, 0]], "relaxed_in": "r²SCAN", "starting_structure": "a calculated one from the Open Quantum Materials Database"}, "values": {"mean_charges_e": {"Mn": -0.03, "Al": 0.86, "Si": -0.69}, "charges_of_unlike_sites_e": {"Mn1": 0.34, "Mn2": -0.05, "Mn3": -0.11}, "mean_basin_volumes_Å3": {"Mn": 12.7, "Al": 10.0, "Si": 15.2}}, "ground_state": {"method": "r²SCAN", "program": "our DFT code", "energy_above_hull_meV_per_atom": 1, "magnetic_order": "ferrimagnetic"}, "notes_on_the_results": {"notes": ["The remaining notes are on the crystal's structure and ground state.", "The crystal's relaxation moved far from the starting structure."]}, "run_times": {"this_property": ["Our DFT code, r²SCAN single point with Bader charges (8 atoms, 968 k-points, spin-polarised): 65 s on 4 vCPUs (AMD EPYC)."]}}